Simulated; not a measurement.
{"formula": "Rb4H2ClF", "space_group": "P2/m", "property": "electric field gradients and quadrupole couplings", "method": {"name": "r²SCAN+rVV10", "program": "dft", "known_error": "In our tests on 74 crystals, 83 quadrupole couplings of various elements lay typically 10% from the measured ones, and within 25% four times in five, though small ones can be far off."}, "notes": ["The gradients are for atoms at rest. Vzz is the tensor's principal value of largest size. A coupling is the size of eQVzz/h, for the isotope's tabulated quadrupole moment Q (Stone, IAEA, INDC(NDS)-0833, 2021). A site's number counts its element's sites in the structure's order.", "Our tests had no ²H.", "The remaining notes are on the crystal's structure and ground state.", "The gap in r²SCAN+rVV10 is typically 20 to 30% too narrow, by our tests."], "caution": "Some of these results are doubtful; see the notes after them.", "values": {"sites": {"Rb1": {"Vzz_1e21_V_per_m2": 1.37, "asymmetry": 0.39, "isotope": "87Rb", "quadrupole_coupling_size_MHz": 4.42, "highest_NQR_line_MHz": 2.27}, "Rb2": {"Vzz_1e21_V_per_m2": -1.31, "asymmetry": 0.07, "isotope": "87Rb", "quadrupole_coupling_size_MHz": 4.24, "highest_NQR_line_MHz": 2.12}, "H1": {"Vzz_1e21_V_per_m2": 0.017, "asymmetry": 0.86, "isotope": "2H", "quadrupole_coupling_size_MHz": 0.0011, "highest_NQR_line_MHz": 0.0011}, "H2": {"Vzz_1e21_V_per_m2": -0.024, "asymmetry": 0.33, "isotope": "2H", "quadrupole_coupling_size_MHz": 0.0017, "highest_NQR_line_MHz": 0.0014}, "Cl": {"Vzz_1e21_V_per_m2": 0.65, "asymmetry": 0.11, "Vzz_axis": "at 55° to its shortest bond (to Rb)", "isotope": "35Cl", "quadrupole_coupling_size_MHz": 1.28, "highest_NQR_line_MHz": 0.64}, "F": {"Vzz_1e21_V_per_m2": -0.33, "asymmetry": 0.25}}}, "structure": {"cell": {"a": 7.38, "b": 4.26, "c": 7.423, "beta": 109.54}, "sites": [["Rb", "2m", 0.2391, 0, 0.7197], ["Rb", "2n", 0.2524, 0.5, 0.2713], ["H", "1a", 0, 0, 0], ["H", "1f", 0, 0.5, 0.5], ["Cl", "1e", 0.5, 0.5, 0], ["F", "1g", 0.5, 0, 0.5]], "relaxed_in": "r²SCAN+rVV10", "starting_structure": "a calculated one from the Alexandria database"}, "ground_state": {"method": "r²SCAN+rVV10", "program": "dft", "energy_above_hull_meV_per_atom": 36, "magnetic_order": "none"}, "notes_on_the_results": {"notes": ["By Löwdin's projections, Cl's p orbital along the axis of Vzz holds 1.93 electrons, and the two across it 1.94 each on average. These counts move charge from anions to cations, so they compare only between sites with like neighbours, and to about 0.03 electron. In our tests an imbalance of under 0.2 electron followed the gradient poorly.", "Where the asymmetry is near 1, Vzz's sign and axis say little."]}, "run_times": {"this_property": ["r²SCAN+rVV10 single point with electric field gradients (8 atoms, 168 k-points): 9 s on 4 vCPUs (AMD EPYC).", "r²SCAN+rVV10 single point (8 atoms, 168 k-points): 12 s on 4 vCPUs (AMD EPYC).", "Together these used 84 vCPU-seconds."]}}